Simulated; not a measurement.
{"property": "capture of carriers at a defect's level", "host": "4H-SiC", "formula": "SiC", "space_group": "P6_3mc", "defect": "C on a site of Si next to an interstitial N", "symbol": "C_Si–N_i", "level": "(+1/0)", "lies_on": "the hexagonal site of Si", "method": "Every value is calculated by DFT, and not measured, in our plane-wave PAW DFT code. Each is under its method's name: the screened hybrid HSE06; DD-r²SCAN, which is r²SCAN with a share of 1/ε∞ = 0.151 of unscreened exact exchange; the middle-range hybrid HISS; or plain r²SCAN, whose gap is too narrow. The cell has 160 sites, on r²SCAN's lattice, with a shifted 2×2×2 k-mesh and smooth cutoffs centred on 480 eV (HSE06 and HISS) and 510 eV (DD-r²SCAN and r²SCAN). Each charge's start came from a search of many sites, shapes and spins in r²SCAN and HSE06, on an earlier build. HSE06 relaxed those starts. To find two states that a downhill path joins, one charge's structure is then given the other charge and relaxed. Each method relaxed both states at those spins, and followed each along the line through the minima, with closed shells kept unpolarised. Lower electronic states were searched for at both minima's structures, and not at the other points. The points take a looser SCF tolerance than the default, which moved a test's energy by under 0.2 meV. Where the carrier leaves its orbital on the defect, the difference of the two curves is extended as a straight line. Levels have Kumagai and Oba's correction (Phys. Rev. B 89, 195205), and count from that method's own band edges. The ions beyond the cell are added, as a second vibration that a point charge displaces, to the relaxation energies, Huang–Rhys factors, light, barriers and cross-sections. Cross-sections follow Alkauskas, Yan and Van de Walle (Phys. Rev. B 90, 075202), on each method's anharmonic curves. All take HSE06's electron–phonon coupling with the bands within 26 meV of the edge, uncorrected for the cell's charge, and a point charge's Sommerfeld factor at HSE06's harmonic mean mass. That analysis is by our own code. There is no spin–orbit coupling, dispersion term, vibrational entropy or narrowing of the gap by vibrations.", "lab_check": {"result": "This kind missed most of the marks that were set before it was compared with measurements. Only its levels passed. The figures are HSE06's, mostly for Si, Ge and GaN, and no gate oxide or silicon nitride was checked.", "levels": "Passed in HSE06 and DD-r²SCAN, and missed in the other two. 55 of 57 were found, and missed by 0.13 eV on average (10% of the gap), and by up to 0.67. DD-r²SCAN's missed by 0.13, HISS's by 0.18 and r²SCAN's by 0.28. Differences within a host missed by 0.14 eV, which is 90% of their mean size, though those over 0.2 eV had the right sign in 93% of pairs. The only three in oxides (Ga₂O₃ and ZnO) were all about 0.4 eV too shallow (34 to 71% of their depth). HSE06's gaps of GaN and AlN are 8% too narrow, and the other hybrids' 5 to 16% too wide. Oxides' gaps may be further off.", "relaxation_energies": "Missed. 20 were too large by 0.17 eV on average (53% of the measured mean), as an offset and not a factor, and the other hybrids' were larger still. In GaN about 0.07 eV of that comes from how the measured ones are defined. Changes within a host were good to 28%, and those over 0.1 eV had the right sign in 96% of pairs. Ten phonon energies were 37% too low, largely as they leave out the ions beyond the cell.", "light": "Missed. All 16 energies were too low, by 0.45 eV on average (17%; DD-r²SCAN's missed by 12% and HISS's by 11%) and by up to 1.3 in ZnO, though changes over 0.2 eV within a host all had the right sign. Ten widths in GaN were within 11% on average, but their order was unreliable.", "cross_sections": "Missed badly. 30 of 44 got a value. The 16 that release under three times their relaxation energy were off by a median factor of 10, and by up to 10⁵. The other 14 were off by a median factor of about 6,000, and by up to 10¹⁰ or more, nearly all too low, as were all 7 at attractive centres.", "barriers": "Missed. The cross-sections' own had a value for only 11, which missed by 0.02 eV on average, or as much as their size. Of the 16 classical barriers on the curves, 8 were under 0.1 eV, and the rest were 0.12 to 2.3 eV. So a high barrier or a small cross-section here doesn't show that the real capture is slow."}, "known_error": "A random sample, of 69 levels of 25 defects, was repeated in HSE06 in a cell about twice as large, at one k-point. In gaps over 2 eV the levels moved by 0.3% of the gap on average, the relaxation energies by 1.5% of their mean and the barriers by 5% of theirs. In narrower gaps those were 1.3%, 7% and 27%, the last mostly in a few cases. Cross-sections typically moved under twofold, but at worst by over 10⁵ (in Ge). By the later, fuller set of those repeats, about one in nine distances between the minima, and one in seven Huang–Rhys factors, moved by 10% or more. Searching 26 crossings in all coordinates changed their barriers by about 20% of their mean, and lowered 5 by over 0.1 eV. In a small cell, VASP's HSE06 repeated 172 sums of the two relaxation energies to 0.3% of their mean in the wider gaps, and to 0.5% in the narrower. In one more it ended in another electronic state, and was 55% higher. A barrier that rests on an extended curve is rough. Searching 61 defects again, with three times the random moves, found a lower state at 7 of their 183 stable charges (4%).", "definitions": "Q is the mass-weighted distance along the straight line from the higher charge's minimum (x = 0) to the lower's (x = 1). A charge's relaxation energy is its energy at the other's structure above its own minimum. Its phonon energy is from the cell's curvature along Q about that minimum, and its Huang–Rhys factor counts the phonons in its relaxation. A barrier on the curves is the least classical energy at which the two states meet, with the carrier at its band's edge. Tunnelling or a crossing off the line can make a real activation energy far lower, and a repulsive centre's field adds to it. Marcus's is (released − λ)²/4λ, for the mean relaxation energy λ, where the two are within twofold. A capture is inverted if it releases more than the final charge's relaxation energy. Light's energies are vertical ones, between the level and that band's edge. They're given where they lie in the gap and both charges keep the carrier on the defect, and don't show that it glows. A width is at half height, for a Gaussian. It takes one vibration along the line for all those in the cell, and so is narrower than they would give wherever soft and stiff ones both take part. A cross-section is for direct capture by many phonons alone, into one final structure, and is the coefficient over √(3kT/m), with the density-of-states mass. It leaves out capture through excited or hydrogen-like states, other vibrations, Auger capture and light, so a real one can be far larger. The carrier is taken to be in its band, though many oxides trap holes by themselves. A host's atom between the sites, with an empty site beside it, has sometimes just swung aside by about 1 Å, with its bonds whole. A small v is a vacancy.", "notes_with_values_in_HSE06_unless_they_name_another_method": ["Some of these results are doubtful; see the notes after them."], "band_gap_eV": {"HSE06": 3.14, "DD-r²SCAN": 3.5, "HISS": 3.68, "r²SCAN": 2.61}, "level_above_valence_band_eV": {"HSE06": 1.87, "DD-r²SCAN": 2.1, "HISS": 2.31, "r²SCAN": 1.54}, "distance_between_the_minima_u½Å": {"HSE06": 2.53, "DD-r²SCAN": 2.54, "HISS": 2.62, "r²SCAN": 2.48}, "longest_move_of_an_atom_Å": {"HSE06": 0.4, "DD-r²SCAN": 0.4, "HISS": 0.4, "r²SCAN": 0.4}, "part_of_each_relaxation_energy_from_ions_beyond_the_cell_eV": 0.09, "states": [{"charge": 1, "net_spin_μB": 0, "structure_in_HSE06": "One C lies 0.68 Å from a 4-fold site of Si, with 3 C at 1.41 to 1.52 Å. One C lies 0.73 Å from a 4-fold site of Si, with 2 C at 1.41 to 1.52 Å and 1 N at 1.50 Å. One N lies on a 4-fold site of C, with 1 C at 1.50 Å and 3 Si at 1.85 to 2.10 Å.", "relaxation_energy_eV": {"HSE06": 0.96, "DD-r²SCAN": 1.16, "HISS": 1.25, "r²SCAN": 1.0}, "phonon_energy_meV": {"HSE06": 42, "DD-r²SCAN": 44, "HISS": 45, "r²SCAN": 43}, "Huang_Rhys_factor": {"HSE06": 21.0, "DD-r²SCAN": 25.0, "HISS": 27.0, "r²SCAN": 22.0}}, {"charge": 0, "net_spin_μB": 1, "structure_in_HSE06": "One C lies 0.79 Å from a 4-fold site of Si, with 3 C at 1.43 to 1.60 Å. One C lies 0.76 Å from a 4-fold site of Si, with 2 C at 1.43 to 1.52 Å and 1 N at 1.48 Å. One N lies 0.42 Å from a 4-fold site of C, with 1 C at 1.48 Å and 3 Si at 1.80 to 2.09 Å.", "relaxation_energy_eV": {"HSE06": 0.68, "DD-r²SCAN": 0.7, "HISS": 0.77, "r²SCAN": 0.6}, "phonon_energy_meV": {"HSE06": 43, "DD-r²SCAN": 44, "HISS": 45, "r²SCAN": 42}, "Huang_Rhys_factor": {"HSE06": 14.0, "DD-r²SCAN": 15.0, "HISS": 16.0, "r²SCAN": 13.0}}], "electron_capture": {"reaction": "C_Si–N_i(+1) + e⁻ → C_Si–N_i(0)", "centre": "attractive", "energy_released_eV": {"HSE06": 1.27, "DD-r²SCAN": 1.4, "HISS": 1.37, "r²SCAN": 1.07}, "barrier_on_the_curves_eV": {"HSE06": "not found, as the level stops moving", "DD-r²SCAN": "not found, as the level stops moving", "HISS": "not found, as the level stops moving", "r²SCAN": "not found, as the level stops moving"}, "Marcus's_barrier_eV": {"HSE06": 0.06, "DD-r²SCAN": 0.06, "HISS": 0.03, "r²SCAN": 0.02}, "emitted_light_eV": {"HSE06": 0.59, "DD-r²SCAN": 0.7, "HISS": 0.6, "r²SCAN": 0.47}, "its_width_at_0_K_eV": {"HSE06": 0.29, "DD-r²SCAN": 0.29, "HISS": 0.3, "r²SCAN": 0.28}, "absorbed_light_that_frees_the_carrier_eV": {"HSE06": 2.23, "DD-r²SCAN": 2.56, "HISS": 2.62, "r²SCAN": 2.07}, "no_cross_section": "No usable electron–phonon coupling was obtained."}, "hole_capture": {"reaction": "C_Si–N_i(0) + h⁺ → C_Si–N_i(+1)", "centre": "neutral", "energy_released_eV": {"HSE06": 1.87, "DD-r²SCAN": 2.1, "HISS": 2.31, "r²SCAN": 1.54}, "barrier_rests_on_an_extended_curve_in": "HSE06, DD-r²SCAN, HISS and r²SCAN", "barrier_on_the_curves_eV": {"HSE06": "0.0 to 0.1, by where the extension begins", "DD-r²SCAN": "0.1 to 0.2, by where the extension begins", "HISS": "0.1 to 0.2, by where the extension begins", "r²SCAN": 0.01}, "Marcus's_barrier_eV": {"HSE06": 0.34, "DD-r²SCAN": 0.37, "HISS": 0.42, "r²SCAN": 0.17}, "emitted_light_eV": {"HSE06": 0.91, "DD-r²SCAN": 0.94, "HISS": 1.06, "r²SCAN": 0.54}, "absorbed_light_that_frees_the_carrier_eV": {"HSE06": 2.55, "DD-r²SCAN": 2.8, "HISS": 3.08, "r²SCAN": 2.14}, "direct_multiphonon_cross_section_at_300_K_cm²": {"r²SCAN": 3.3e-15}, "in_HSE06": {"coupling_eV_per_u½Å": 0.016, "coupling_taken_at": "C_Si–N_i(+1)", "Sommerfeld_factor_at_300_K": 1.0}}, "agreement_between_methods": {"the_level_lies": {"in the gap's upper half": "HSE06, DD-r²SCAN, HISS and r²SCAN"}, "the_electron's_capture_is": {"inverted": "HSE06, DD-r²SCAN, HISS and r²SCAN"}, "the_hole's_capture_is": {"inverted": "HSE06, DD-r²SCAN, HISS and r²SCAN"}, "range_of_λ_among_the_hybrids_as_percent_of_its_mean": 21}, "atoms_in_HSE06": {"orbital_that_takes_the_carrier": "By Löwdin's projections at x = 0.5 and one k-point, which can make like atoms differ, it has 47% on C1 (mostly p), 7% on Si3 (mostly p) and 5% on N1 (mostly p), and 4% on the half of the atoms that is furthest from the defect.", "bonds_and_near_distances_that_change_most_Å_from_+1_to_0": ["Si3–C1 3.023 → 2.306", "Si3–C6 1.882 → 2.095", "C3–C1 1.517 → 1.596", "C5–C1 1.524 → 1.601", "Si2–N1 1.859 → 1.808", "Si1–N1 1.848 → 1.800"], "columns": "atom | place at x = 0, in Å from the defect's middle | move to x = 1, in Å | moments at x = 0 and 1, in μB | Bader charges likewise", "nearest_atoms": ["N1 | -0.16 1.14 -0.49 | -0.12 0.04 -0.09 | 0.02 0.06 | -1.92 -1.97", "C1 | 0.58 -0.83 0.66 | 0.17 0.36 -0.02 | -0.40 0.03 | -0.09 -0.34", "C2 | -0.42 -0.30 -0.17 | 0.02 0.06 -0.01 | 0.44 0.47 | 0.15 0.15", "C3 | 0.24 -0.72 2.13 | 0.00 0.06 0.00 | -0.01 0.04 | -2.01 -2.13", "C4 | -1.52 -1.31 -0.45 | 0.05 0.01 0.03 | 0.03 0.05 | -1.97 -2.01", "C5 | 1.64 -1.54 -0.18 | 0.01 0.03 -0.02 | -0.01 0.04 | -2.03 -2.15", "Si1 | -1.57 2.07 0.26 | -0.03 0.02 -0.01 | 0.02 0.03 | 2.91 2.92", "Si2 | 0.01 1.17 -2.34 | -0.03 0.02 -0.03 | 0.02 0.03 | 2.92 2.94", "Si3 | 1.60 1.99 0.28 | -0.08 -0.31 0.06 | -0.02 0.01 | 2.80 2.67", "C6 | 1.56 3.75 -0.36 | -0.01 -0.10 0.03 | 0.00 0.00 | -2.83 -2.75"]}, "curves_in_HSE06": {"columns": "x | Q in u½Å | the cell's energy in eV above its own minimum, of C_Si–N_i(+1) | of C_Si–N_i(0). Brackets mark a point that the curve leaves out, as one charge's electrons are changing their state there or before it, and a dash one that wasn't obtained.", "points": ["-1.22 | -3.09 | 2.624 | 3.051", "-0.93 | -2.36 | 1.429 | 2.026", "-0.64 | -1.62 | 0.628 | 1.335", "-0.32 | -0.81 | 0.148 | 0.875", "0.00 | 0.00 | 0.000 | 0.587", "0.25 | 0.63 | 0.084 | 0.405", "0.50 | 1.26 | 0.339 | 0.226", "0.75 | 1.90 | 0.773 | 0.071", "1.00 | 2.53 | (0.870) | 0.000", "1.37 | 3.48 | (1.193) | 0.273", "1.53 | 3.87 | (1.583) | 0.639", "1.73 | 4.38 | (2.447) | 1.466", "1.90 | 4.81 | (3.707) | 2.687"]}, "repeats": {"HSE06_in_96_sites_at_one_k_point": {"level_above_valence_band_eV": 1.88, "distance_u½Å": 2.4, "relaxation_energies_eV": [0.95, 0.65], "barriers_eV": {"electron": "not found, as the level stops moving", "hole": "0.1 to 0.2, by where the extension begins"}}, "HSE06_in_320_sites_at_one_k_point": {"level_above_valence_band_eV": 1.86, "distance_u½Å": 2.49, "relaxation_energies_eV": [0.97, 0.63], "barriers_eV": {"electron": "not found, as the level stops moving", "hole": "0.0 to 0.2, by where the extension begins"}}}, "host_crystal": {"primitive_cell_Å": ["3.0779 0.0000 0.0000", "-1.5390 2.6655 0.0000", "0.0000 0.0000 10.0772"], "supercell_matrix": [[0, 4, 0], [2, -1, -1], [-5, -2, 0]], "nearest_image_Å": 12.3, "means_over_directions_in_r²SCAN": {"optical_permittivity": 6.64, "static_permittivity": 10.0, "mean_longitudinal_optical_phonon_meV": 121}, "masses_of_one_band_and_valley_in_HSE06": {"electron": {"density_of_states": 0.35, "harmonic_mean": 0.34}, "hole": {"density_of_states": 1.6, "harmonic_mean": 0.68}}}, "notes_on_the_results": {"notes_with_values_in_HSE06_unless_they_name_another_method": ["The search for starts, in HSE06 or r²SCAN, met a state well under its own lowest C_Si–N_i(+1), at this charge or another, in which the host had rearranged further or another defect had formed. That state wasn't taken as a start.", "In the search for starts C_Si–N_i(+1) had another spin within 0.1 eV, so its spin is undecided.", "In r²SCAN the search's lowest C_Si–N_i(+1) had a net spin of 2 μB, but that method's values here are at HSE06's spin.", "C_Si–N_i(+1) has opposed moments, and may be a broken-symmetry stand-in for its true spin state.", "This C_Si–N_i(0) lies 0.36 eV above the lowest that was found at that charge, which lies on the quasi-cubic site of Si. The level between the two charges' lowest states, which needs a change of site, is at 1.51 eV from the valence band's edge.", "The search for starts, in HSE06 or r²SCAN, met a state well under its own lowest C_Si–N_i(0), at this charge or another, in which the host had rearranged further or another defect had formed. That state wasn't taken as a start.", "In HSE06, DD-r²SCAN, HISS and r²SCAN the level stops moving along the line before it reaches the conduction band. An excited state, which an extended curve may follow, or other motions could still take it there, so this doesn't show that electrons are captured slowly.", "In HSE06, DD-r²SCAN, HISS and r²SCAN the carrier changes its orbital on the defect between the minima. The curves keep to one orbital, so barriers beyond that change are less sure."]}, "run_times": ["HSE06 relaxation and search for lower electronic states in our DFT code, 4 runs (161 atoms): 26 to 66 s each on one H100.", "HSE06 in our DFT code: both charges' relaxations, the points of both curves, and the searches for lower electronic states, 3 runs (97 to 321 atoms): 86 to 345 s each on one H100.", "HSE06 relaxation of the perfect supercell, and band edges in the primitive cell, in our DFT code (160 atoms): 14 s on one H200.", "HSE06 electron–phonon couplings with the band edges in our DFT code, 2 runs (161 to 321 atoms): 156 to 348 s each on one H100.", "DD-r²SCAN in our DFT code: both charges' relaxations, the points of both curves, and the searches for lower electronic states (161 atoms): 317 s on one H100.", "DD-r²SCAN relaxation of the perfect supercell, and band edges in the primitive cell, in our DFT code (160 atoms): 15 s on one H200.", "HISS in our DFT code: both charges' relaxations, the points of both curves, and the searches for lower electronic states (161 atoms): 329 s on one H100.", "HISS relaxation of the perfect supercell, and band edges in the primitive cell, in our DFT code (160 atoms): 38 s on one H200.", "r²SCAN in our DFT code: both charges' relaxations, the points of both curves, and the searches for lower electronic states (161 atoms): 1,582 s on 32 vCPUs (AMD EPYC 9755).", "r²SCAN relaxation of the perfect supercell, and band edges in the primitive cell, in our DFT code (160 atoms): 17 s on 32 vCPUs (AMD EPYC).", "HSE06 relaxation of the perfect supercell, and band edges in the primitive cell, in our DFT code, 2 runs (96 to 320 atoms): 11 to 15 s each on one H100.", "two points in the RPA on HSE06's orbitals in our DFT code, in the small cell, 2 runs (97 atoms): 222 to 228 s each on one H100."]}